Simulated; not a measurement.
{"formula": "Ca3N2", "space_group": "Ia-3", "property": "electric field gradients and quadrupole couplings", "method": {"name": "r²SCAN", "program": "dft", "known_error": "In our tests on 74 crystals, 83 quadrupole couplings of various elements lay typically 10% from the measured ones, and within 25% four times in five, though small ones can be far off."}, "notes": ["The gradients are for atoms at rest. Vzz is the tensor's principal value of largest size. A coupling is the size of eQVzz/h, for the isotope's tabulated quadrupole moment Q (Stone, IAEA, INDC(NDS)-0833, 2021). A site's number counts its element's sites in the structure's order.", "The remaining notes are on the crystal's structure and ground state.", "The gap in r²SCAN is typically 20 to 30% too narrow, by our tests."], "caution": "Some of these results are doubtful; see the notes after them.", "structure": {"cell": {"a": 11.402}, "sites": [["Ca", "48e", 0.096, 0.1396, 0.6326], ["N", "8a", 0, 0, 0], ["N", "24d", 0.2893, 0, 0.25]], "relaxed_in": "r²SCAN", "starting_structure": "a calculated one from the Materials Project"}, "values": {"sites": {"Ca": {"Vzz_1e21_V_per_m2": -3.72, "asymmetry": 0.8, "isotope": "43Ca", "quadrupole_coupling_size_MHz": 3.67, "highest_NQR_line_MHz": 0.732}, "N1": {"Vzz_1e21_V_per_m2": 2.59, "asymmetry": 0.0, "Vzz_axis": "along ⟨111⟩", "isotope": "14N", "quadrupole_coupling_size_MHz": 1.28, "highest_NQR_line_MHz": 0.961}, "N2": {"Vzz_1e21_V_per_m2": -1.33, "asymmetry": 0.18, "Vzz_axis": "at 47° to its shortest bond (to Ca)", "isotope": "14N", "quadrupole_coupling_size_MHz": 0.655, "highest_NQR_line_MHz": 0.522}}}, "ground_state": {"method": "r²SCAN", "program": "dft", "energy_above_hull_meV_per_atom": 0, "magnetic_order": "none"}, "notes_on_the_results": {"notes": ["By Löwdin's projections, N1's p orbital along the axis of Vzz holds 1.41 electrons, and the two across it 1.48 each on average; N2's p orbital along the axis of Vzz holds 1.47 electrons, and the two across it 1.44 each on average. These counts move charge from anions to cations, so they compare only between sites with like neighbours, and to about 0.03 electron. In our tests an imbalance of under 0.2 electron followed the gradient poorly.", "Where the asymmetry is near 1, Vzz's sign and axis say little."]}, "run_times": {"this_property": ["r²SCAN single point with electric field gradients (40 atoms, 4×4×4 k-mesh): 8 s on 16 vCPUs (AMD EPYC).", "r²SCAN single point (40 atoms, 4×4×4 k-mesh): 13 s on 16 vCPUs (AMD EPYC).", "Together these used 5.6 vCPU-minutes."]}}